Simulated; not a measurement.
{"material": "amorphous HfAl₂O₅", "defect": "P in place of O", "method": "These results are calculated by density functional theory, in the hybrid HSE06 unless a key names another functional. The film is modelled by 6 periodic cells, with no surface, which were chosen from 8 for a low energy and a wide gap. First the learned potential PET-MAD-S 1.6 quenched them from the melt at about 70 K/ps, with springs to keep hot anions from pairing. r²SCAN then aged each by keeping whichever of over 100 local disturbances lowered it, and r²SCAN+rVV10 relaxed it to zero stress. Plain r²SCAN then relaxed its atoms once more. Each site is a random O atom of a cell. The film only relaxes about the defect, and isn't melted or annealed with it, so an impurity that was there during growth may be bonded otherwise. Our plane-wave PAW DFT code relaxed each charge at fixed volume and spin, first in r²SCAN (500 eV) from distorted starts and from the neighbouring charges' structures, and then in HSE06 (450 eV) from the best of those, at the k-point (¼, ¼, ¼), with Γ too for the band edges. Spin–orbit coupling and zero-point motion are left out. Charged cells have Kumagai and Oba's correction, and vertical levels that of Gake et al., both in our own code, with the film's dielectric constants from perturbation theory in r²SCAN, at Γ in one to three of its cells.", "known_error": "In our tests, mostly on vacancies, H and main-group guests in oxides and nitrides, a site's thermodynamic level in HSE06 moved by 0.05 eV in VASP at the same structures (root mean square), by 0.2 in a cell four times as large, and by 0.2 with 60% more starts, which moved a mean of six sites by 0.1. Most hardly moved, and a few by 1 eV or more. Those starts moved HSE06's vertical levels by 0.4 eV, and formation energies in both HSE06 and r²SCAN by 0.2, apart from two sites in Si₃N₄. Where we compared them, HSE06's gaps of such cells lay from about 1.5 eV under measured ones (SiO₂ and AlN) to about 1 over (Nb₂O₅), so whether a level near an edge is in a real film's gap isn't settled.", "check_against_measurements": "In HSE06, eleven vertical levels in amorphous oxides were 0.9 eV from measured absorption, photoemission and detrapping energies (root mean square), which misses our bar of 0.6, though an absorption also has the attraction that these leave out. The error in a change was 1.2 eV, against 2.1 for predicting none. HSE06's thermodynamic levels in two silicate glasses failed against redox potentials in melts: under 80% of pairs were in order, and changes were worse than predicting none. A melt compensates each charge and these cells don't, and the errors follow the defect's charge, by about 1 eV for each unit.", "definitions": "A level is the Fermi level at which two relaxed charges are equal in energy, whatever barrier lies between them. A vertical level keeps the atoms of its first charge, and has no attraction between electron and hole. Each method's edges are its own highest filled and lowest empty levels of the same cell with nothing added. They can be tail states, and they and the film's own traps can lie on the miscoordinated atoms that a fast quench leaves. U is the level at which a charge gains an electron less that at which it loses one. It is given only at sites where every carrier is on or beside the defect, so its mean needn't be the difference of the mean levels. A carrier counts as spread if under about half of it lies in a sphere of 15 atoms' volume. So small a cell can't hold a shallow, hydrogen-like state. A state with no unpaired electron is spin-restricted. Each method has its own state of each charge, which is the lowest that it found, except that one with a spread carrier has to be 0.7 eV lower to count, and one with a carrier trapped elsewhere 0.5 eV. Charges that weren't tried can be lower, as the film itself can trap further carriers. A bond is any contact within 0.45 Å of the covalent radii's sum that no third atom bridges at over 80°. Formation energies have the Fermi level at the method's own valence edge, and exchange atoms with black P and O₂ molecules. They leave out what the glass itself gained, where undoing the defect shows a gain. An atom's spin or share is that in its Voronoi cell.", "charges_tried": ["+1", "0", "−1"], "site": "3 of 6", "place_angstrom": [10.19, 2.38, 1.48], "bonds_of_the_O_that_was_there_in_r2scan": "Al at 1.79, Al at 1.81, Hf at 2.22, Hf at 2.44 Å", "the_host_cells_atoms_by_number_of_bonds_in_r2scan": {"Al": {"4": 9, "5": 15, "6": 4}, "Hf": {"6": 4, "7": 8, "8": 2}, "O": {"2": 1, "3": 47, "4": 22}}, "structure_before_relaxing_made_from_the_r2scan_host": {"lattice_angstrom": [[10.481, 0.263, -0.038], [0.264, 10.59, -0.136], [-0.039, -0.135, 10.837]], "positions_angstrom": {"Al1": [2.54, 3.18, 4.39], "Al2": [7.61, 3.88, 3.61], "Al3": [4.09, 4.8, 6.17], "Al4": [2.14, 8.14, 10.09], "Al5": [4.67, 5.15, 3.28], "Al6": [9.76, 1.92, 10.57], "Al7": [1.59, 0.49, 8.94], "Al8": [3.72, 10.26, 3.5], "Al9": [9.7, 6.68, 6.04], "Al10": [6.31, 9.16, 2.06], "Al11": [3.95, 3.42, 10.56], "Al12": [9.69, 4.06, 1.84], "Al13": [10.24, 7.91, 8.89], "Al14": [7.59, 6.3, 1.47], "Al15": [4.96, 1.39, 8.42], "Al16": [0.6, 8.87, 3.81], "Al17": [2.54, 2.82, 7.79], "Al18": [7.03, 5.8, 5.54], "Al19": [2.71, 5.88, 8.88], "Al20": [3.35, 7.82, 2.44], "Al21": [9.65, 8.5, 0.91], "Al22": [8.26, 8.24, 3.76], "Al23": [1.1, 8.61, 6.72], "Al24": [0.82, 0.79, 4.53], "Al25": [1.73, 5.48, 1.15], "Al26": [1.81, 6.0, 4.28], "Al27": [3.59, 10.35, 6.35], "Al28": [10.05, 3.88, 5.13], "Hf29": [7.59, 8.49, 7.12], "Hf30": [4.67, 6.72, 10.85], "Hf31": [1.92, 1.95, 1.38], "Hf32": [9.55, 1.03, 7.12], "Hf33": [7.17, 3.52, 10.49], "Hf34": [4.58, 7.74, 7.24], "Hf35": [7.5, 0.05, 9.79], "Hf36": [8.48, 0.85, 2.29], "Hf37": [7.74, 6.49, 9.3], "Hf38": [5.11, 1.92, 2.23], "Hf39": [4.42, 10.18, 0.06], "Hf40": [10.28, 4.29, 8.42], "Hf41": [7.05, 3.12, 7.06], "Hf42": [6.4, 0.3, 5.38], "O43": [5.92, 7.19, 5.9], "O44": [7.96, 4.56, 1.71], "O45": [9.86, 8.2, 7.03], "O46": [2.31, 8.97, 3.36], "O47": [3.54, 5.99, 7.27], "O48": [9.78, 6.16, 9.02], "O49": [5.51, 3.45, 0.78], "O50": [1.46, 7.47, 8.39], "O51": [1.8, 4.37, 8.51], "O52": [0.83, 7.2, 5.14], "O53": [5.82, 8.59, 0.39], "O54": [3.98, 3.45, 3.28], "O55": [5.61, 10.54, 9.31], "O56": [8.08, 6.46, 7.06], "O57": [5.83, 0.27, 1.38], "O58": [9.23, 0.88, 9.25], "O59": [10.29, 5.06, 6.48], "O60": [0.83, 10.07, 7.77], "O61": [8.57, 6.69, 4.64], "O62": [2.51, 3.87, 0.84], "O63": [0.13, 5.12, 1.5], "O64": [9.0, 2.91, 7.6], "O65": [8.76, 10.03, 0.68], "O66": [7.3, 4.57, 8.74], "O67": [1.02, 1.2, 10.51], "O68": [7.99, 1.82, 0.42], "O69": [9.35, 3.62, 10.21], "O70": [10.23, 0.31, 3.19], "O71": [5.78, 4.56, 6.37], "O72": [2.15, 6.3, 10.61], "O73": [7.14, 7.6, 2.54], "O74": [0.38, 8.28, 10.57], "O75": [5.58, 1.7, 6.75], "O76": [7.02, 2.29, 3.01], "O77": [7.91, 10.47, 7.52], "O78": [7.94, 1.5, 5.73], "O79": [4.77, 8.89, 3.0], "O80": [2.9, 8.75, 6.54], "O81": [3.98, 2.82, 8.86], "O82": [4.47, 6.33, 1.99], "O83": [0.94, 2.09, 8.15], "O84": [2.09, 6.49, 2.61], "O85": [7.81, 9.14, 5.25], "O86": [3.59, 5.64, 4.64], "O87": [0.47, 9.8, 5.34], "O88": [3.74, 1.65, 11.16], "O89": [6.23, 7.64, 8.49], "O90": [0.09, 1.95, 5.62], "O91": [8.02, 4.15, 5.43], "O92": [2.73, 9.84, 9.73], "O93": [4.16, 5.06, 9.86], "O94": [9.83, 8.37, 2.75], "O95": [8.5, 8.55, 9.11], "O96": [3.12, 0.86, 7.83], "O97": [5.28, 9.72, 6.41], "O98": [4.96, 0.77, 4.01], "O99": [6.61, 2.11, 9.07], "O100": [3.21, 0.46, 2.07], "O101": [6.57, 5.88, 0.04], "O102": [3.09, 3.32, 6.12], "O103": [1.64, 2.03, 3.42], "O104": [3.3, 8.44, 0.77], "O105": [1.22, 4.37, 4.44], "O106": [2.6, 0.41, 5.05], "O107": [7.59, 10.04, 3.11], "O108": [8.67, 7.14, 0.4], "O109": [3.78, 7.56, 9.22], "O110": [6.33, 5.11, 3.8], "O111": [9.38, 3.67, 3.52], "P112": [10.19, 2.38, 1.48]}}, "gap_in_hse06_ev": 5.73, "gap_in_r2scan_ev": 4.53, "levels": [{"charges": "+1/0", "above_valence_edge_in_hse06_ev": 4.14, "below_conduction_edge_in_hse06_ev": 1.59, "above_valence_edge_in_r2scan_ev": 3.24, "notes_on_hse06": ["Here a carrier lies mainly on the film's atoms beyond the defect's first neighbours at charge 0, in a trap that the film has anyway or that the defect made."]}, {"charges": "0/−1", "above_valence_edge_in_hse06_ev": 3.87, "below_conduction_edge_in_hse06_ev": 1.86, "above_valence_edge_in_r2scan_ev": 3.11, "notes_on_hse06": ["Here a carrier lies mainly on the film's atoms beyond the defect's first neighbours at charge 0, in a trap that the film has anyway or that the defect made."]}, {"charges": "+1/−1", "above_valence_edge_in_hse06_ev": 4.0, "below_conduction_edge_in_hse06_ev": 1.73, "above_valence_edge_in_r2scan_ev": 3.17}], "vertical_levels": [{"from_charge": "−1", "to_charge": "0", "above_valence_edge_in_hse06_ev": 1.73, "below_conduction_edge_in_hse06_ev": 4.0}], "states_in_hse06": [{"charge": "+1", "unpaired_electrons": 0, "carriers": "on or beside the defect", "lowest_of_the_charges_tried_at_fermi_levels": "below 4.00 eV", "formation_energy_in_r2scan_ev": 4.52, "correction_included_in_hse06_ev": 0.19, "bonds_of_the_added_P": "O at 1.71, Al at 2.40, Hf at 2.53 Å", "new_bonds_between_anions": ["O70–P112 at 1.71 Å"], "unpaired_electrons_tried_in_either_method": [0, 2], "starts": {"HSE06": 1, "r²SCAN": 12}, "largest_force_ev_per_angstrom": 0.017, "relaxed_positions_of_atoms_that_moved_over_0.15_angstrom": {"Al6": [9.71, 1.74, 10.68], "Al12": [9.57, 4.26, 1.6], "Al16": [0.71, 8.48, 3.92], "Al26": [1.86, 5.85, 4.24], "Al28": [10.03, 3.77, 4.95], "Hf29": [7.69, 8.37, 7.05], "Hf35": [7.46, -0.09, 9.73], "Hf36": [8.1, 0.73, 2.16], "O44": [7.85, 4.67, 1.74], "O52": [0.84, 7.03, 5.05], "O65": [8.36, 9.78, 0.62], "O66": [7.44, 4.52, 8.82], "O67": [1.02, 1.45, 10.45], "O68": [7.86, 1.74, 0.36], "O69": [9.37, 3.51, 10.69], "O70": [9.94, 0.64, 3.23], "O87": [0.49, 9.67, 5.24], "O91": [8.12, 4.11, 5.27], "O107": [7.45, 9.97, 3.18], "O111": [9.42, 3.53, 3.22], "P112": [10.62, 0.57, 1.66]}}, {"charge": "0", "unpaired_electrons": 1, "carriers": "some trapped elsewhere in the film", "formation_energy_in_r2scan_ev": 7.76, "bonds_of_the_added_P": "O at 1.73, Al at 2.52, Hf at 2.60, Al at 2.72 Å", "new_bonds_between_anions": ["O70–P112 at 1.73 Å"], "shortest_new_or_shortened_unbridged_contacts_between_the_films_cations": ["Al12–Hf31 at 3.28 Å"], "atoms_with_most_spin": [{"atom": "Al12", "spin": 0.32, "from_the_added_atom_angstrom": 3.8, "bonds": "O at 1.67, O at 1.80, O at 1.84, O at 2.16, Hf at 3.28 Å"}, {"atom": "Hf31", "spin": 0.17, "from_the_added_atom_angstrom": 2.6, "bonds": "O at 2.02, O at 2.08, O at 2.12, O at 2.14, O at 2.14, P at 2.60, Al at 3.28 Å"}, {"atom": "P112", "spin": 0.11}], "other_minima": [{"uncorrected_energy_over_this_in_hse06_ev": 0.82, "unpaired_electrons": 1, "carriers": "on or beside the defect"}, {"uncorrected_energy_over_this_in_hse06_ev": 0.99, "unpaired_electrons": 1, "carriers": "on or beside the defect"}], "unpaired_electrons_tried_in_either_method": [1], "starts": {"HSE06": 3, "r²SCAN": 14}, "largest_force_ev_per_angstrom": 0.01, "relaxed_positions_of_atoms_that_moved_over_0.15_angstrom": {"Al6": [9.75, 1.8, 10.7], "Al12": [9.74, 4.1, 1.65], "Al16": [0.72, 8.46, 3.91], "Al26": [1.86, 5.85, 4.25], "Hf36": [8.12, 0.76, 2.17], "O52": [0.86, 7.04, 5.08], "O63": [0.1, 5.27, 1.52], "O65": [8.32, 9.81, 0.6], "O67": [1.05, 1.45, 10.41], "O69": [9.38, 3.57, 10.38], "O70": [9.94, 0.65, 3.23], "O87": [0.5, 9.66, 5.22], "O107": [7.46, 9.96, 3.16], "O111": [9.43, 3.6, 3.35], "P112": [10.62, 0.38, 1.66]}}, {"charge": "−1", "unpaired_electrons": 0, "lowest_of_the_charges_tried_at_fermi_levels": "above 4.00 eV", "formation_energy_in_r2scan_ev": 10.86, "correction_included_in_hse06_ev": 0.04, "bonds_of_the_added_P": "Al at 2.21, Al at 2.25, Hf at 2.46, Hf at 2.47 Å", "other_minima": [{"uncorrected_energy_over_this_in_hse06_ev": 0.12, "unpaired_electrons": 0}], "unpaired_electrons_tried_in_either_method": [0], "starts": {"HSE06": 2, "r²SCAN": 9}, "largest_force_ev_per_angstrom": 0.025, "relaxed_positions_of_atoms_that_moved_over_0.15_angstrom": {"Al12": [9.66, 4.49, 1.79], "Al14": [7.4, 6.36, 1.41], "Hf31": [2.07, 2.01, 1.38], "Hf36": [8.31, 0.74, 2.23], "O44": [7.89, 4.66, 1.61], "O61": [8.49, 6.77, 4.74], "O63": [0.12, 5.44, 1.21], "O67": [1.12, 1.47, 10.43], "O68": [7.84, 1.75, 0.35], "O70": [10.1, 0.11, 3.3], "O83": [0.93, 2.08, 7.99], "O90": [-0.01, 1.95, 5.45], "O103": [1.91, 1.87, 3.48], "O107": [7.46, 9.97, 3.18], "O111": [9.37, 4.47, 3.53], "P112": [10.16, 2.34, 1.96]}}]}